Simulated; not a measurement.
{"formula": "Ag2SnSeS2", "space_group": "Cmc2_1", "property": "self-trapping of a carrier as a small polaron", "of": {"carrier": "hole"}, "method": {"name": "r²SCAN+rVV10 supercell at one k-point, searched from several distortions in PBEsol, with the carrier's self-interaction avoided by taking its energy from an orbital of the distorted, neutral cell and its forces from a run with a twentieth of it", "program": "VASP 6.6.1, with our DFT code for the permittivities", "known_error": "In 34 cases in oxides and halides, of which only three were free holes, it agreed with measurement on whether a carrier traps itself."}, "notes": ["A starting distortion around a single atom was calculated for Ag, S and Se, and for no other element.", "The values leave out spin–orbit coupling.", "The remaining notes are on the crystal's structure and ground state.", "r²SCAN+rVV10 puts Cu's and Ag's filled d levels too high, so such a compound's gap is typically 0.6 to 1.1 eV too narrow, and can close."], "structure": {"cell": {"a": 12.276, "b": 7.176, "c": 6.844}, "sites": [["Ag", "8b", 0.174, 0.1447, 0], ["Sn", "4a", 0, 0.3287, 0.4623], ["Se", "4a", 0, 0.3275, 0.8449], ["S", "8b", 0.164, 0.1797, 0.3644]], "relaxed_in": "r²SCAN+rVV10", "starting_structure": "a calculated one from the Alexandria database"}, "values": {"trapping_energy_eV": 0.0}, "ground_state": {"method": "r²SCAN+rVV10", "program": "our DFT code", "energy_above_hull_meV_per_atom": 40, "magnetic_order": "none"}, "repeats": [{"of": "the study of self-trapping", "report": ["Self-trapping wasn't repeated, since no localised state was found."]}], "notes_on_the_results": {"notes": ["The supercell has 48 atoms, and its images lie 9.9 Å apart. In that cell, at one mean-value k-point, away from Γ, VASP relaxed six starting distortions with PBEsol, in which none bound the hole, and then the likeliest of them with r²SCAN+rVV10. In r²SCAN+rVV10, at that k-point, the undistorted cell's highest filled orbital is 48% on Ag, 36% on S and 13% on Se, counting only what lies within spheres about the atoms.", "No self-trapped hole was found. From the likeliest starting structure it spread too far to count as localised in both functionals, even when the forces that it exerts on the atoms were artificially increased. So the trapping energy is given as 0. A large polaron, wider than the cell, isn't ruled out."]}, "run_times": {"this_property": ["Our DFT code, r²SCAN single point, 2 runs (12 atoms): 15 s (36 k-points) and 34 s (128 k-points) on 4 vCPUs (AMD EPYC).", "Our DFT code, r²SCAN single point with band energies (12 atoms, 96 k-points, bands at 92 k-points): 16 s on 16 vCPUs (AMD EPYC).", "Our DFT code, r²SCAN single point with band energies (12 atoms, 96 k-points, bands at 4 k-points): 20 s on 4 vCPUs (AMD EPYC).", "Our DFT code, r²SCAN DFPT permittivity and Born charges with their ground state (12 atoms, 36 k-points): 4.0 min on 16 vCPUs (Intel Xeon).", "Our DFT code, r²SCAN DFPT Γ-point phonons with their ground state (12 atoms, 36 k-points): 17 min on 16 vCPUs (Intel Xeon)."]}}